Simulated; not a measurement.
{"formula": "Ag2CrTe4", "space_group": "Imma", "property": "altermagnetism and spin splitting", "method": {"name": "r²SCAN+rVV10", "program": "dft", "known_error": "Its classing of a given order agreed with a second analysis for all 137 antiferromagnets in our tests, so it is as sure as the calculated order and structure."}, "notes": ["The values leave out spin–orbit coupling.", "The remaining notes are on the crystal's structure and ground state.", "r²SCAN+rVV10 can give a metal moments that are too large, or that the real one lacks, and can choose the wrong order."], "structure": {"cell": {"a": 7.98, "b": 8.409, "c": 11.462}, "sites": [["Ag", "4a", 0, 0, 0], ["Ag", "4e", 0, 0.25, 0.6349], ["Cr", "4c", 0.25, 0.25, 0.25], ["Te", "8h", 0, 0.0321, 0.2496], ["Te", "8i", 0.2353, 0.25, 0.0151]], "relaxed_in": "r²SCAN+rVV10", "starting_structure": "a calculated one from the Alexandria database"}, "values": {"is_altermagnet": false, "largest_spin_moment_within_a_sphere_μB": 2.99, "best_other_order_less_best_altermagnet_meV_per_magnetic_atom": -44}, "ground_state": {"method": "r²SCAN+rVV10", "program": "dft", "energy_above_hull_meV_per_atom": 80, "magnetic_order": "antiferromagnetic"}, "notes_on_the_results": {"notes": ["In the calculated order, spins are parallel out to 3.99 Å, and opposed in all of the Cr–Cr pairs at 7.11 Å and in none at 7.98 Å. The real crystal's pattern can be another.", "It isn't an altermagnet, since a translation takes one spin's atoms to the other's, which makes the two spins' bands the same at every k-point. Of the orders that were searched, the best altermagnet lies 44 meV per Cr higher. That compares the best order of each sort on the structure and k-points of the search's rougher runs, and so leaves out what each gains by relaxing."]}}